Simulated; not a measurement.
{"material": "amorphous Al₃₉B₃₂Si₂₉ oxynitride with 49% N", "nominal_atomic_percent": {"Al": 16.8, "B": 13.79, "N": 27.89, "O": 29.03, "Si": 12.49}, "how_its_cells_were_made": "The learned potential PET-MAD-S 1.6 cooled 6 melts of about 101 atoms (starting temperature 3800 to 4300 K) at 100 to 120 K/ps, with its pressure corrected to DFT's, to 45% of their starting temperature, and then to 300 K in a few ps. VASP, in r²SCAN+rVV10 without spin, then relaxed each glass's atoms and volume at 0 K. Springs kept the hot anions from pairing. So fast a quench leaves more disorder than a real glass has, and the composition may really crystallise or unmix.", "cell": "Number 1 of 6. One cell's values scatter about the glass's.", "atoms_in_the_cell": {"Al": 17, "B": 14, "N": 29, "O": 29, "Si": 13}, "structure": {"method": "A learned potential's quench, last relaxed in r²SCAN+rVV10 by our DFT code.", "cubic_cell_side_angstrom": 10.236, "positions_angstrom": {"Al": [[10.06, 3.04, 3.84], [1.58, 5.76, 6.85], [7.01, 6.27, 3.58], [3.79, 6.96, 7.63], [2.1, 1.7, 2.94], [1.86, 5.06, 2.68], [3.37, 10.21, 6.19], [5.76, 3.57, 3.99], [0.81, 7.99, 8.8], [5.85, 0.66, 8.46], [7.67, 2.36, 0.33], [9.03, 2.11, 6.5], [6.79, 3.33, 7.81], [1.9, 8.41, 1.44], [4.05, 7.16, 2.69], [3.02, 1.57, 10.15], [5.97, 5.5, 6.35]], "B": [[2.26, 2.61, 6.68], [4.13, 4.12, 6.56], [0.08, 4.14, 6.52], [8.09, 4.63, 5.72], [6.2, 8.37, 9.65], [6.54, 6.6, 1.06], [8.6, 7.14, 10.22], [1.97, 3.81, 0.08], [3.98, 10.17, 2.16], [5.58, 4.87, 1.51], [3.63, 5.4, 5.07], [1.59, 6.81, 4.17], [10.11, 7.37, 2.01], [4.17, 6.89, 0.26]], "N": [[1.33, 3.64, 6.64], [3.3, 5.48, 6.5], [7.09, 5.51, 1.88], [0.92, 6.78, 2.88], [8.0, 10.22, 2.8], [0.08, 8.84, 1.66], [4.69, 4.44, 5.18], [0.54, 9.19, 7.38], [9.29, 3.87, 5.53], [7.09, 4.91, 4.78], [4.74, 8.16, 9.83], [3.25, 1.09, 1.71], [9.8, 1.69, 8.03], [5.17, 4.21, 7.71], [1.45, 0.86, 9.46], [9.1, 1.2, 0.46], [3.11, 3.31, 9.55], [7.15, 7.44, 0.1], [5.99, 1.7, 4.15], [9.74, 9.32, 4.79], [5.44, 7.23, 6.63], [2.95, 6.07, 3.93], [9.31, 7.17, 8.99], [9.32, 6.52, 1.15], [5.14, 6.42, 1.3], [0.28, 1.17, 2.82], [7.25, 1.98, 6.57], [1.16, 7.08, 5.5], [7.68, 5.02, 7.17]], "O": [[8.36, 3.98, 0.15], [5.52, 7.33, 3.87], [10.16, 5.28, 7.38], [2.98, 7.01, 1.12], [6.81, 9.5, 5.16], [6.63, 2.11, 9.12], [2.13, 8.77, 9.88], [8.89, 7.36, 6.41], [8.1, 7.58, 3.75], [5.59, 4.25, 0.21], [0.7, 3.28, 10.21], [4.2, 0.49, 9.29], [4.16, 9.17, 5.05], [5.1, 0.61, 6.75], [2.17, 4.67, 1.08], [6.63, 9.44, 8.94], [3.57, 2.81, 6.52], [9.35, 4.12, 2.66], [5.35, 10.06, 2.27], [5.03, 4.2, 2.57], [10.04, 1.64, 5.16], [4.03, 5.97, 9.28], [3.4, 8.94, 7.58], [1.6, 3.4, 3.47], [2.11, 0.51, 4.49], [3.32, 8.95, 2.47], [2.07, 1.16, 6.88], [6.69, 2.11, 1.7], [1.95, 6.83, 8.18]], "Si": [[0.47, 0.4, 4.34], [0.08, 1.85, 9.7], [8.68, 4.92, 1.43], [6.28, 0.99, 5.63], [3.58, 9.19, 9.19], [6.5, 0.9, 2.7], [8.19, 9.12, 4.08], [8.84, 6.28, 7.63], [0.85, 0.54, 7.9], [9.48, 0.18, 1.78], [4.44, 4.35, 9.3], [0.01, 8.24, 6.03], [5.42, 8.23, 5.3]]}}, "density": {"method": "The volume that VASP's r²SCAN+rVV10 gave after the learned potential's quench.", "known_error": "It was 4% from the measured density (root mean square) in 45 oxide glasses and dense films.", "g_per_cm3": 2.86}, "thermal_conductivity": {"method": "Calculated by the harmonic theory of Allen and Feldman, in r²SCAN+rVV10 without spin, by our plane-wave PAW DFT code. That relaxed the cell's atoms again at its volume, to 0.003 eV/Å, and found its force constants by perturbation theory, at 500 eV and Γ. They were interpolated to 4×4×4 wavevectors, with the long-ranged forces of the Born charges. A mode's diffusivity sums its couplings to the others by the heat flux, and we gave that sum's delta function a Gaussian's standard deviation of 1.8 meV, which is four spacings of the lower half of the modes. The modes have Bose–Einstein statistics, and the structure is frozen at every temperature. Anharmonicity, the long free paths of sound waves, any electrons' heat and a film's interfaces are left out.", "known_error": "It usually reads low, and it failed its check on films. For about 55 bulk oxide glasses at room temperature, it gave a median 0.8 of the measured value, and 0.65 to 1.1 for eight in ten. About a quarter of those were measured as diffusivities, which we multiplied by our own heat capacities. For 19 oxide and nitride films the median was 0.8 too, but that range was 0.5 to 1.6, and it predicted the changes between one laboratory's films no better than assuming none. In–Zn and In–Ga–Zn oxides read 0.45 to 0.75, and no oxide of Hf or Zr could be checked. Other temperatures are nearly unchecked, and the cold values can be much lower still, as Si₃N₄'s was at 100 K.", "cautions": ["Some of these results are doubtful; see the notes after them."], "at_300_k_w_per_m_k": 1.25, "along_x_y_and_z_at_300_k_w_per_m_k": [1.26, 1.31, 1.18], "by_temperature_w_per_m_k": {"100 K": 0.48, "150 K": 0.758, "200 K": 0.97, "250 K": 1.13, "300 K": 1.25, "400 K": 1.41, "500 K": 1.51, "600 K": 1.57}, "notes_on_the_results": {"cautions": ["In this cell, halving or doubling the Gaussian changes the value at 100 K by 10%."]}}, "dielectric_response": {"method": "Perturbation theory in r²SCAN+rVV10 by our DFT code, on a shifted 2×2×2 mesh, with the ions' part from the harmonic modes at Γ. One soft mode can dominate that part in a cell.", "known_error": "These weren't themselves checked against measurements. In 356 oxide cells both constants were a median 2% above those of a method in VASP, whose static constant erred by about 25% against measured oxides. That one was 1.6 to 1.8 times too high for five of nine films with much La or Zr, and only 0.4 to 0.6 of the four highest measured constants, those of Nb₂O₅, SrTa₂O₆, LaLuO₃ and a bismuth borate.", "electronic_dielectric_constant": 3.37, "static_dielectric_constant": 8.15, "mean_born_charges_e": {"Al": 2.85, "B": 2.1, "N": -2.21, "O": -1.91, "Si": 3.21}}, "run_times": ["r²SCAN+rVV10 relaxation, perturbation theory with a field and Allen–Feldman sums in our DFT code (102 atoms): 353 s on 16 vCPUs (AMD EPYC)."]}